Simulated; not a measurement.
{"formula": "SrPuI4", "space_group": "C2/m", "property": "band gap", "method": {"name": "HSE06, without phonons or spin–orbit coupling", "program": "dft", "known_error": "We have no test on such magnets, and in our tests on four magnetic dioxides of actinides HSE06 missed the measured gap by 0.3 eV on average."}, "notes": ["The least direct gap is taken within one spin.", "HSE06 with spin–orbit coupling isn't set up here for magnets.", "Spin–orbit coupling, which is left out, splits a partly filled f shell, and may change this gap markedly.", "Coordinates of k are in the reciprocal axes of the conventional cell.", "The remaining notes are on the crystal's structure and ground state.", "A partly filled 5f shell has several states in r²SCAN, and a calculation can end in one that is up to 0.1 eV per atom above the lowest, with another gap and another ranking of the magnetic orders. In our tests, r²SCAN's volumes for metals with moments on plutonium ran from 6% too small to 10% too large. In our tests, r²SCAN put plutonium's dihalides, Pu₂Cl₅ and Pu₂Br₅ 50 to 150 meV per atom below mixtures of the metal and the trihalide. That is doubtful, since a study of the phase diagram of Pu and PuCl₃ found no lower chloride (Los Alamos report LADC-5728).", "The ground state's moments on plutonium are the spins alone, without the orbital moments that spin–orbit coupling brings. The real moments on plutonium, and their order, may be quite different, and in many such metals they vanish.", "DFT can miss strong correlation in the 5f bands of plutonium, so the real states at the Fermi level may be quite different.", "Without a U, r²SCAN+rVV10 can turn an insulating oxide or halide with moments into a metal.", "r²SCAN+rVV10 can give a metal moments that are too large, or that the real one lacks, and can choose the wrong order."], "caution": "The crystal's structure or ground state is in some doubt; see the notes after the results.", "values": {"band_gap_eV": 1.12, "gap_type": "indirect", "valence_top_at": "Γ", "conduction_bottom_at": "zone-boundary point k = (1, 0, 0)", "least_direct_gap_eV": 1.16, "least_direct_gap_at": "zone-boundary point k = (1, 0, 0)", "band_gap_with_spin_orbit_eV": null}, "structure": {"cell": {"a": 14.219, "b": 4.645, "c": 8.128, "beta": 101.02}, "sites": [["Sr", "2a", 0, 0, 0], ["Pu", "2d", 0, 0.5, 0.5], ["I", "4i", 0.1289, 0, 0.3798], ["I", "4i", 0.3693, 0, 0.1284]], "relaxed_in": "r²SCAN+rVV10", "starting_structure": "a calculated one from the Alexandria database"}, "ground_state": {"method": "r²SCAN+rVV10", "program": "dft", "energy_above_hull_meV_per_atom": 58, "band_gap_eV": 0.0, "band_gap_with_spin_orbit_eV": 0.0, "magnetic_order": "ferromagnetic", "kind_of_order_is_decided_in_this_method": false}, "notes_on_the_results": {"notes": ["Both edges belong to the majority spin.", "The structure was relaxed as a metal's, since r²SCAN+rVV10 leaves it no gap.", "The remaining notes are on the crystal's structure and ground state.", "The crystal lies 58 meV per atom above another structure of this formula, one built by analogy in space group C2/c.", "The magnetic order is undecided, since the lowest states are too close to rank with confidence.", "Spin–orbit coupling takes the ground state's density of states at the Fermi level from 0.10 to 0.16 per eV per atom."]}, "run_times": {"this_property": ["HSE06 single point with band energies (6 atoms, 72 k-points, bands at 4 k-points, spin-polarised): 9.4 min on 16 vCPUs (Intel Xeon).", "HSE06 single point with band energies (6 atoms, 72 k-points, bands at 4 k-points, spin-polarised): 4.9 min on 32 vCPUs (Intel Xeon).", "PBEsol+U single point, 2 runs (6 atoms, 12 k-points, spin-polarised): 12 to 21 s each on 4 vCPUs (Intel Xeon).", "PBEsol+U search for the lowest filling of the orbitals (6 atoms, 12 k-points, spin-polarised, light settings): 15 s on 4 vCPUs (Intel Xeon).", "Together these used 5.2 vCPU-hours."]}}